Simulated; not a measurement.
{"formula": "SnP4O12", "space_group": "Pbcn", "property": "band gap", "method": {"name": "HSE06, without phonons or spin–orbit coupling, but for the values that name the coupling", "program": "dft", "known_error": "In our tests on crystals other than halides to which it gave 4 to 6 eV, HSE06 missed 14 measured band gaps by 0.4 eV on average, nearly always too narrow, and 28 edges of absorption by as much, either way."}, "notes": ["The change that spin–orbit coupling makes to the gap is from HSE06 made self-consistent with it."], "values": {"band_gap_eV": 5.69, "gap_type": "direct", "valence_top_at": "Γ", "conduction_bottom_at": "Γ", "least_direct_gap_eV": 5.69, "band_gap_with_spin_orbit_eV": 5.69, "least_direct_gap_with_spin_orbit_eV": 5.69}, "structure": {"cell": {"a": 13.205, "b": 7.893, "c": 9.172}, "sites": [["Sn", "4c", 0, 0.1621, 0.25], ["P", "8d", 0.1498, 0.3339, 0.0028], ["P", "8d", 0.1475, 0.0422, 0.5178], ["O", "8d", 0.0675, 0.0328, 0.6346], ["O", "8d", 0.0708, 0.3295, 0.1224], ["O", "8d", 0.1201, 0.1521, 0.3895], ["O", "8d", 0.1353, 0.436, 0.8732], ["O", "8d", 0.1749, 0.1391, 0.9602], ["O", "8d", 0.2462, 0.1164, 0.5886]], "relaxed_in": "r²SCAN", "starting_structure": "a calculated one from the Materials Project"}, "ground_state": {"method": "r²SCAN", "program": "dft", "energy_above_hull_meV_per_atom": 19, "band_gap_eV": 4.53, "band_gap_with_spin_orbit_eV": 4.54, "magnetic_order": "none"}, "run_times": {"this_property": ["HSE06 single point with band energies (68 atoms, 8 k-points, bands at 4 k-points): 36 s on 32 vCPUs (AMD EPYC).", "HSE06 single point (68 atoms, 4 k-points): 17 s on 32 vCPUs (AMD EPYC).", "HSE06+SOC single point (68 atoms, 4 k-points): 97 s on 32 vCPUs (AMD EPYC).", "Together these used 80 vCPU-minutes."]}}